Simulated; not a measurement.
{"series": "Exchange of X in Ir(chd)X with NH3, in the gas", "what_changes": "the ligand X", "about": "These values are gathered from the members' own records, and the series may have further members that aren't given here. A pair of members is compared in the methods that have both. The methods disagree on it if two put it in opposite orders, each by more than any stated margin, and it's otherwise too close to tell if one is within that margin. Signs are counted likewise. A percentage is null where the mean size is within the margin. Agreement between methods doesn't show that they're right.", "quantities": [{"quantity": "the reaction's enthalpy at 298 K, in kJ/mol", "methods_and_checks": ["Single points, in Gaussian bases, on PBE0-D3(BJ) structures, with shared vibrational and spin–orbit terms. CCSD(T) is in a triple-zeta basis, with MP2's correction to quadruple zeta. A member may never have been made. The check that follows covers only the members that are marked as within it. On 30 measured exchange enthalpies (nearly all the mean, per ligand, of replacing all of a centre's halides, methyls or hydrides with HF or water), ωB97M-V is off by a mean of 5 kJ/mol (11%), and passes the marks that were set beforehand."], "members": [{"member": "IrCp(chd) (X = Cp)", "ωB97M-V": 198.6, "PBE0-D3(BJ)": 190.4, "r²SCAN-D4": 173.6, "ωB97M(2)": 213.5, "CCSD(T)": 190.3}, {"member": "Ir(MeCp)(chd) (X = MeCp, methylcyclopentadienyl)", "ωB97M-V": 200.5, "PBE0-D3(BJ)": 191.2, "r²SCAN-D4": 174.2, "ωB97M(2)": 216.6, "CCSD(T)": 193.6}, {"member": "Ir(EtCp)(chd) (X = EtCp, ethylcyclopentadienyl)", "ωB97M-V": 203.4, "PBE0-D3(BJ)": 193.3, "r²SCAN-D4": 175.4, "ωB97M(2)": 219.5, "CCSD(T)": 196.3}, {"member": "Ir(C5Me5)(chd) (X = C5Me5, pentamethylcyclopentadienyl)", "ωB97M-V": 212.1, "PBE0-D3(BJ)": 202.7, "r²SCAN-D4": 184.2, "ωB97M(2)": 231.4, "CCSD(T)": 206.2}, {"member": "Ir(allyl)(chd) (X = allyl, allyl)", "ωB97M-V": 48.6, "PBE0-D3(BJ)": 48.2, "r²SCAN-D4": 42.0, "ωB97M(2)": 54.6, "CCSD(T)": 42.5}, {"member": "Ir(acac)(chd) (X = acac, acetylacetonato)", "ωB97M-V": 106.2, "PBE0-D3(BJ)": 94.5, "r²SCAN-D4": 99.5, "ωB97M(2)": 112.3, "CCSD(T)": 105.1}, {"member": "Ir(hfac)(chd) (X = hfac, hexafluoroacetylacetonato)", "ωB97M-V": 124.3, "PBE0-D3(BJ)": 115.4, "r²SCAN-D4": 122.6, "ωB97M(2)": 131.2}, {"member": "Ir(thd)(chd) (X = thd, 2,2,6,6-tetramethyl-3,5-heptanedionato)", "ωB97M-V": 106.1, "PBE0-D3(BJ)": 94.9, "r²SCAN-D4": 99.5, "ωB97M(2)": 113.6}, {"member": "Ir(Me-amd)(chd) (X = Me-amd, N,N'-dimethylacetamidinato)", "ωB97M-V": 86.2, "PBE0-D3(BJ)": 81.9, "r²SCAN-D4": 77.8, "ωB97M(2)": 96.1, "CCSD(T)": 90.6}, {"member": "Ir(iPr-amd)(chd) (X = iPr-amd, N,N'-diisopropylacetamidinato)", "ωB97M-V": 102.1, "PBE0-D3(BJ)": 94.8, "r²SCAN-D4": 89.3, "ωB97M(2)": 113.0, "CCSD(T)": 106.6}], "agreement": {"margin": 4.0, "all methods": {"on_each_member's_sign": {"agree": 10, "disagree": 0}, "on_each_pair's_order": {"agree": 39, "disagree": 0, "too_close_to_tell": 6}}, "PBE0-D3(BJ) against ωB97M-V": {"on_each_member's_sign": {"agree": 10, "disagree": 0}, "on_each_pair's_order": {"agree": 39, "disagree": 0, "too_close_to_tell": 6}, "mean_difference": -8.08, "mean_absolute_difference_as_percent_of_the_mean_size": 5.8, "mean_absolute_difference_in_changes_between_members_as_percent_of_their_mean_size": 5.5}, "r²SCAN-D4 against ωB97M-V": {"on_each_member's_sign": {"agree": 10, "disagree": 0}, "on_each_pair's_order": {"agree": 40, "disagree": 0, "too_close_to_tell": 5}, "mean_difference": -15.0, "mean_absolute_difference_as_percent_of_the_mean_size": 10.8, "mean_absolute_difference_in_changes_between_members_as_percent_of_their_mean_size": 17.7}, "ωB97M(2) against ωB97M-V": {"on_each_member's_sign": {"agree": 10, "disagree": 0}, "on_each_pair's_order": {"agree": 40, "disagree": 0, "too_close_to_tell": 5}, "mean_difference": 11.4, "mean_absolute_difference_as_percent_of_the_mean_size": 8.2, "mean_absolute_difference_in_changes_between_members_as_percent_of_their_mean_size": 8.4}, "CCSD(T) against ωB97M-V": {"on_each_member's_sign": {"agree": 8, "disagree": 0}, "on_each_pair's_order": {"agree": 25, "disagree": 0, "too_close_to_tell": 3}, "mean_difference": -3.31, "mean_absolute_difference_as_percent_of_the_mean_size": 3.8, "mean_absolute_difference_in_changes_between_members_as_percent_of_their_mean_size": 7.8}}}, {"quantity": "the saddle point's enthalpy over the separate reactants at 298 K, in kJ/mol", "methods_and_checks": ["Single points, in Gaussian bases, on PBE0-D3(BJ) structures, with shared vibrational and spin–orbit terms. CCSD(T) is in a triple-zeta basis, with MP2's correction to quadruple zeta. A member may never have been made. The check that follows covers only the members that are marked as within it. A check on 9 measured activation energies (of β-hydride elimination from alkyls of B, Al and Ga, and of the decay of SiH4, Si2H6 and GeH4) missed its marks, as only 5 gave a saddle in PBE0. With ωB97M-V added for such saddles, 9 of the same cases give one, and ωB97M-V is off by a mean of 10 kJ/mol (6.3%), and most on Si2H6, whose saddle lies under its products. Its changes between like molecules are 83% off, and too few are clear for a verdict. Any complex of the two reactants isn't calculated here. Where a Lewis acid meets a base such as NH3 or H2O, the barrier from their complex can be higher by 100 kJ/mol or more."], "members": [{"member": "IrCp(chd) (X = Cp)", "note": "In enthalpy the saddle lies below the separate products, so parting those takes more than this barrier.", "ωB97M-V": 175.6, "PBE0-D3(BJ)": 148.4, "r²SCAN-D4": 127.1, "ωB97M(2)": 173.9, "CCSD(T)": 165.5}, {"member": "Ir(MeCp)(chd) (X = MeCp, methylcyclopentadienyl)", "note": "In enthalpy the saddle lies below the separate products, so parting those takes more than this barrier.", "ωB97M-V": 175.3, "PBE0-D3(BJ)": 149.6, "r²SCAN-D4": 128.2, "ωB97M(2)": 173.4, "CCSD(T)": 166.9}, {"member": "Ir(EtCp)(chd) (X = EtCp, ethylcyclopentadienyl)", "note": "In enthalpy the saddle lies below the separate products, so parting those takes more than this barrier.", "ωB97M-V": 178.4, "PBE0-D3(BJ)": 150.0, "r²SCAN-D4": 127.6, "ωB97M(2)": 176.8, "CCSD(T)": 168.3}, {"member": "Ir(C5Me5)(chd) (X = C5Me5, pentamethylcyclopentadienyl)", "note": "In enthalpy the saddle lies below the separate products, so parting those takes more than this barrier.", "ωB97M-V": 191.8, "PBE0-D3(BJ)": 167.3, "r²SCAN-D4": 147.1, "ωB97M(2)": 186.8}, {"member": "Ir(allyl)(chd) (X = allyl, allyl)", "ωB97M-V": 72.3, "PBE0-D3(BJ)": 53.6, "r²SCAN-D4": 43.2, "ωB97M(2)": 70.9, "CCSD(T)": 69.1}, {"member": "Ir(Me-amd)(chd) (X = Me-amd, N,N'-dimethylacetamidinato)", "note": "The saddle lies below the separate reactants, which first bind to each other. In enthalpy the saddle lies below the separate products, so parting those takes more than this barrier.", "ωB97M-V": -9.6, "PBE0-D3(BJ)": -20.4, "r²SCAN-D4": -23.0, "ωB97M(2)": -8.3, "CCSD(T)": -8.3}, {"member": "Ir(iPr-amd)(chd) (X = iPr-amd, N,N'-diisopropylacetamidinato)", "note": "PBE0-D3(BJ) gave no saddle here that could be followed down to both sides, so for this barrier the structures and vibrations of the saddle and the reactants are ωB97M-V's. In enthalpy the saddle lies below the separate products, so parting those takes more than this barrier.", "ωB97M-V": 28.2, "PBE0-D3(BJ)": 24.1, "r²SCAN-D4": 26.2, "ωB97M(2)": 28.8}], "agreement": {"margin": 4.0, "all methods": {"on_each_member's_sign": {"agree": 7, "disagree": 0}, "on_each_pair's_order": {"agree": 18, "disagree": 0, "too_close_to_tell": 3}}, "PBE0-D3(BJ) against ωB97M-V": {"on_each_member's_sign": {"agree": 7, "disagree": 0}, "on_each_pair's_order": {"agree": 18, "disagree": 0, "too_close_to_tell": 3}, "mean_difference": -19.9, "mean_absolute_difference_as_percent_of_the_mean_size": 16.8, "mean_absolute_difference_in_changes_between_members_as_percent_of_their_mean_size": 11.2}, "r²SCAN-D4 against ωB97M-V": {"on_each_member's_sign": {"agree": 7, "disagree": 0}, "on_each_pair's_order": {"agree": 18, "disagree": 0, "too_close_to_tell": 3}, "mean_difference": -33.7, "mean_absolute_difference_as_percent_of_the_mean_size": 28.3, "mean_absolute_difference_in_changes_between_members_as_percent_of_their_mean_size": 23.3}, "ωB97M(2) against ωB97M-V": {"on_each_member's_sign": {"agree": 7, "disagree": 0}, "on_each_pair's_order": {"agree": 18, "disagree": 0, "too_close_to_tell": 3}, "mean_difference": -1.39, "mean_absolute_difference_as_percent_of_the_mean_size": 1.6, "mean_absolute_difference_in_changes_between_members_as_percent_of_their_mean_size": 2.4}, "CCSD(T) against ωB97M-V": {"on_each_member's_sign": {"agree": 5, "disagree": 0}, "on_each_pair's_order": {"agree": 7, "disagree": 0, "too_close_to_tell": 3}, "mean_difference": -6.1, "mean_absolute_difference_as_percent_of_the_mean_size": 5.4, "mean_absolute_difference_in_changes_between_members_as_percent_of_their_mean_size": 6.2}}}]}